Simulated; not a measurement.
{"formula": "La2TeO6", "space_group": "P2_1/c", "property": "band gap", "method": {"name": "HSE06, without phonons or spin–orbit coupling, but for the values that name the coupling", "program": "dft", "known_error": "In our tests on crystals other than halides to which it gave 4 to 6 eV, HSE06 missed 14 measured band gaps by 0.4 eV on average, nearly always too narrow, and 28 edges of absorption by as much, either way."}, "notes": ["HSE06's band edges were sought on its k-mesh, at points where the ground state's bands lie at or near their edges, and where its own levels pointed to a narrower gap. So a place that symmetry doesn't fix is usually taken from those bands, and is only rough.", "The change that spin–orbit coupling makes to the gap is from HSE06 made self-consistent with it.", "Coordinates of k are in the reciprocal axes of the conventional cell."], "values": {"band_gap_eV": 5.38, "gap_type": "indirect", "valence_top_at": "near k = (0.24, 0.5, −0.01)", "conduction_bottom_at": "Γ", "least_direct_gap_eV": 5.49, "least_direct_gap_at": "Γ", "band_gap_with_spin_orbit_eV": 5.38, "least_direct_gap_with_spin_orbit_eV": 5.49}, "measured": ["Measured on La2TeO6 (P212121): band gap 4.3 eV (powder, diffuse reflectance).", "Measured on La2TeO6 (P212121): optical gap 4.3 eV (roughly, at an unstated temperature, from a diffuse-reflectance Tauc plot, on a powder)."], "structure": {"cell": {"a": 5.629, "b": 6.231, "c": 9.324, "beta": 122.06}, "sites": [["La", "4e", 0.2821, 0.077, 0.7488], ["Te", "2a", 0, 0, 0], ["O", "4e", 0.0958, 0.0602, 0.226], ["O", "4e", 0.2126, 0.7349, 0.0744], ["O", "4e", 0.332, 0.152, 0.0465]], "relaxed_in": "r²SCAN", "starting_structure": "a calculated one from the Alexandria database"}, "ground_state": {"method": "r²SCAN", "program": "dft", "energy_above_hull_meV_per_atom": 41, "band_gap_eV": 4.23, "band_gap_with_spin_orbit_eV": 4.24, "magnetic_order": "none"}, "notes_on_the_results": {"notes": ["The remaining notes are on the crystal's structure and ground state.", "The crystal lies 41 meV per atom above another structure of this formula, one from the Materials Project in space group P2_12_12_1."]}, "run_times": {"this_property": ["HSE06 single point with band energies, 2 runs (18 atoms): 10 s (12 k-points, bands at 1 k-point) and 28 s (24 k-points, bands at 5 k-points) on 16 vCPUs (Intel Xeon).", "HSE06+SOC single point with band energies (18 atoms, 12 k-points, bands at 1 k-point): 76 s on 16 vCPUs (Intel Xeon).", "Together these used 30 vCPU-minutes."]}}